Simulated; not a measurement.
{"formula": "SmMgIn", "space_group": "P-62m", "property": "Seebeck coefficient against doping and temperature", "of": {"carriers": "holes"}, "method": {"name": "Boltzmann equation at a constant relaxation time, on HSE06's bands without spin–orbit coupling, as our own script fitted them to its levels and r²SCAN's", "program": "Our DFT code and BoltzTraP2 26.3.1", "known_error": "In our tests on five undoped semimetals at 300 K, it had the wrong sign in two, and missed the measured coefficients by 8 to 79 μV/K, while it gave another, Fe₂VAl, a false gap of about 1 eV. In later tests with our DFT code on ScAs and WSi₂, whose bands overlap by over 1 eV, it had the right signs, and missed their small coefficients by up to 7 μV/K. Our only test on a doped crystal whose bands overlap by over 0.1 eV in r²SCAN was Cu₃SbSe₄, which is really a semiconductor, and there it missed measured coefficients by up to 370 μV/K. Those tests were with spin–orbit coupling."}, "notes": ["BoltzTraP2 interpolated the bands from 614 k-points that symmetry leaves distinct, and misses further points near the edges by about 2 meV.", "Each mass is that of one parabolic band with as many holes and the same conductivity or Seebeck coefficient. Those are of the holes alone, and count the undoped crystal's own among them.", "The values without an axis are for grains of all orientations side by side.", "While one sign of carrier conducts, the coefficient depends on how the relaxation time changes with energy, and not on its length. The second set of values has scattering in proportion to the density of states, which in doped crystals missed measurements by more, nearly always falling short, and sometimes had the wrong sign. Among undoped semimetals it had the measured sign in CoSi, NbP, NbAs, TaAs and ScAs, but on r²SCAN's bands not in Fe₂VAl.", "Doping only moves the Fermi level in the static crystal's bands, which is crude at 10²¹ per cm³. Phonon drag and polarons are left out, and whether the crystal can be so doped or so heated isn't calculated.", "The remaining notes are on the crystal's structure and ground state.", "Sm is calculated as trivalent, with its 4f electrons held in the core, so their moment and levels are left out. Its PAW file is pslibrary's, regenerated with an added f projector that was set by agreement with VASP."], "caution": "Some of these results are doubtful; see the notes after them.", "structure": {"cell": {"a": 7.62, "c": 4.721}, "sites": [["Sm", "3f", 0.4319, 0, 0], ["Mg", "3g", 0.7588, 0, 0.5], ["In", "1a", 0, 0, 0], ["In", "2d", "1/3", "2/3", 0.5]], "relaxed_in": "r²SCAN", "starting_structure": "a measured one from the Crystallography Open Database"}, "values": {"net_doping_per_cm3": [1e+18, 1e+19, 1e+20, 1e+21], "seebeck_coefficient_microvolt_per_K": {"300 K": [-11, -11, -10, 19], "600 K": [-18, -18, -17, 34], "900 K": [-21, -20, -17, 40]}, "seebeck_coefficient_with_scattering_by_density_of_states_microvolt_per_K": {"300 K": [8, 7, 6, -20], "600 K": [11, 10, 8, -28], "900 K": [11, 10, 7, -27]}, "seebeck_coefficient_by_axis_microvolt_per_K": {"a": {"300 K": [3, 3, 2, 10], "600 K": [3, 4, 5, 24], "900 K": [-5, -5, 0, 37]}, "c": {"300 K": [-19, -19, -19, 27], "600 K": [-31, -31, -31, 43], "900 K": [-30, -30, -28, 43]}}, "conductivity_over_relaxation_time_1e18_per_ohm_m_s": {"300 K": [52, 52, 50, 50], "600 K": [52, 51, 50, 51], "900 K": [53, 53, 52, 54]}, "conductivity_over_relaxation_time_by_axis_1e18_per_ohm_m_s": {"a": {"300 K": [29, 29, 29, 36], "600 K": [29, 29, 29, 36], "900 K": [31, 31, 31, 36]}, "c": {"300 K": [97, 97, 91, 78], "600 K": [97, 96, 91, 82], "900 K": [97, 97, 94, 90]}}, "undoped_seebeck_coefficient_microvolt_per_K": {"300 K": -11, "600 K": -18, "900 K": -21}, "undoped_seebeck_coefficient_with_scattering_by_density_of_states_microvolt_per_K": {"300 K": 8, "600 K": 11, "900 K": 11}, "undoped_seebeck_coefficient_by_axis_microvolt_per_K": {"a": {"300 K": 3, "600 K": 3, "900 K": -5}, "c": {"300 K": -19, "600 K": -31, "900 K": -30}}, "undoped_conductivity_over_relaxation_time_1e18_per_ohm_m_s": {"300 K": 52, "600 K": 52, "900 K": 53}, "undoped_conductivity_over_relaxation_time_by_axis_1e18_per_ohm_m_s": {"a": {"300 K": 29, "600 K": 29, "900 K": 31}, "c": {"300 K": 97, "600 K": 97, "900 K": 97}}, "undoped_carriers_of_each_sign_per_cm3": {"300 K": 2.5e+20, "600 K": 2.8e+20, "900 K": 3.5e+20}, "fermi_level_below_the_valence_band_top_eV": {"300 K": [0.46, 0.46, 0.48, 0.74], "600 K": [0.46, 0.47, 0.49, 0.72], "900 K": [0.48, 0.48, 0.5, 0.69]}, "conductivity_mass_in_electron_masses": {"300 K": [0.32, 0.32, 0.33, 0.56], "600 K": [0.34, 0.34, 0.36, 0.57], "900 K": [0.39, 0.39, 0.41, 0.6]}, "seebeck_mass_in_electron_masses": {"300 K": [0.32, 0.32, 0.34, 0.67], "600 K": [0.35, 0.35, 0.37, 0.79], "900 K": [0.42, 0.43, 0.45, 0.83]}, "highest_power_factor_over_relaxation_time_1e10_W_per_m_K2_s": {"300 K": 1.8, "600 K": 6.1, "900 K": 8.7}, "doping_at_that_power_factor_per_cm3": {"300 K": 1e+21, "600 K": 1e+21, "900 K": 1e+21}, "seebeck_coefficient_at_that_power_factor_microvolt_per_K": {"300 K": 19, "600 K": 34, "900 K": 40}, "overlap_of_these_bands_eV": 0.65}, "ground_state": {"method": "r²SCAN", "program": "our DFT code", "energy_above_hull_meV_per_atom": 0, "magnetic_order_without_4f_moments": "none"}, "notes_on_the_results": {"notes": ["The bands are r²SCAN's, corrected by a fit to HSE06's own levels at 52 k-points. Near the edges the fit misses a point that is left out of it by about 5 meV, on average.", "The bands have an overlap of 0.65 eV, against an overlap of 0.57 eV in r²SCAN. A narrow gap or an overlap can change much with the method, and these results with it. The 4f electrons of Sm are held in the core. That leaves out their moments, which would scatter the carriers, and their levels, which may lie in the gap and trap them.", "Within 0.3 eV of their top, the valence bands have maxima at Γ (one valley, shared by 2 bands).", "These bands leave out spin–orbit coupling, which our DFT code can't give with the PAW files that we made to hold 4f in the core. It would change the coefficient wherever it splits or moves a band's edge, and may well split the holes', which several bands share. In VASP's r²SCAN, the bands have an overlap of 0.53 eV with it, and an overlap of 0.54 eV without.", "If the real crystal has a gap, even HSE06 may leave it too narrow or closed, since the structure was relaxed without one, which can move the bonds that set it.", "The undoped crystal's own electrons and holes change the coefficient by 10 μV/K or more up to 10²⁰ per cm³ at 300 K, up to 10²¹ at 600 K and up to 10²¹ at 900 K, and the second set's often at heavier doping and lower temperature too. Those values, of which some even have their sign reversed, hang on the overlap, and on giving electrons and holes the same relaxation time.", "The undoped values hang on the overlap, and the coefficient above all on the assumption that electrons and holes have the same relaxation time. At 300, 600 and 900 K the two sets disagree even in its sign, so the bands alone don't settle it.", "The highest power factor is sought among the dopings of 10¹⁷ to 10²¹ per cm³ that give the coefficient the carriers' own sign, and leave the Fermi level within 0.5 eV of the overlap. At 300, 600 and 900 K it is still rising at one of those limits. At 300, 600 and 900 K its coefficient is under 100 μV/K in size, so the carriers' own conduction of heat would leave a poor thermoelectric.", "The remaining notes are on the crystal's structure and ground state.", "Learned potentials relaxed some other structures of this formula and put them higher, and DFT didn't calculate them, so one may still be lower."]}, "run_times": {"this_property": ["Our DFT code, r²SCAN single point with band energies, 4 runs (9 atoms, 324 k-points): from 33 s (bands at 9 k-points) to 52 s (bands at 41 k-points) on 4 vCPUs (Intel Xeon), summing to 2.6 min.", "Our DFT code, r²SCAN single point with band energies, 4 runs (9 atoms, 324 k-points): from 12 s (bands at 122 k-points) to 19 s (bands at 211 k-points) on 16 vCPUs (Intel Xeon), summing to 62 s.", "Gaussian-process model of a hybrid's correction to the bands, 3 runs: 2 to 3 s each on 4 vCPUs (AMD EPYC), summing to 8 s.", "Our DFT code, HSE06 single point with band energies, 2 runs (9 atoms, 45 k-points, light settings): 2.8 min (bands at 19 k-points) and 4.7 min (bands at 24 k-points) on 16 vCPUs (Intel Xeon).", "BoltzTraP2, band interpolation and Boltzmann transport (9 atoms, 12 bands, 614 irreducible k-points): 17 s on 4 vCPUs (AMD EPYC).", "BoltzTraP2, band interpolation and search for valleys (9 atoms, 12 bands, 614 irreducible k-points): 16 s on 4 vCPUs (AMD EPYC).", "Together these used 2.5 vCPU-hours."]}}